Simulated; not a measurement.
{"formula": "Ba5Zn2(BO3)4F2", "space_group": "C2/c", "property": "spin–orbit splittings at the band edges", "method": {"name": "r²SCAN with spin–orbit coupling", "program": "dft", "known_error": "In our tests on 11 semiconductors with no atom heavier than tellurium, r²SCAN's split-off energies were typically 5% under the measured ones (in Carrier and Wei, arXiv:cond-mat/0403409), while its gaps are usually too narrow, and its spin splittings have had only one test against measurement (Sakano et al., arXiv:1205.3005)."}, "notes": ["The bands, and so the gap, were made self-consistent with spin–orbit coupling, with no atom moved.", "The crystal has an inversion, which with time reversal keeps every level twofold, so no band's spins are split.", "Coordinates of k are in the reciprocal axes of the conventional cell.", "The remaining notes are on the crystal's structure and ground state.", "The gap in r²SCAN is typically 20 to 30% too narrow, by our tests."], "values": {"r²SCAN_gap_without_the_coupling_eV": 4.33, "r²SCAN_gap_with_the_coupling_eV": 4.33, "valence_top_at": "zone-boundary point k = (0.5, 0.5, 0)", "conduction_bottom_at": "Γ", "valence_spin_splitting_meV": 0, "valence_spin_splitting_coefficient_α_eV_Å": 0, "conduction_spin_splitting_meV": 0, "conduction_spin_splitting_coefficient_α_eV_Å": 0}, "structure": {"cell": {"a": 25.793, "b": 7.285, "c": 8.008, "beta": 105.55}, "sites": [["Ba", "4e", 0, 0.0692, 0.25], ["Ba", "8f", 0.0747, 0.3893, 0.6651], ["Ba", "8f", 0.1675, 0.0935, 0.4035], ["Zn", "8f", 0.1911, 0.3456, 0.0167], ["B", "8f", 0.0767, 0.1929, 0.03], ["B", "8f", 0.225, 0.3477, 0.7239], ["O", "8f", 0.0244, 0.2525, 0.9605], ["O", "8f", 0.0874, 0.0168, 0.0912], ["O", "8f", 0.1171, 0.3184, 0.0282], ["O", "8f", 0.182, 0.2739, 0.7721], ["O", "8f", 0.2179, 0.4093, 0.556], ["O", "8f", 0.2242, 0.1438, 0.1644], ["F", "8f", 0.0776, 0.3123, 0.3512]], "relaxed_in": "r²SCAN", "starting_structure": "a calculated one from the Materials Project"}, "ground_state": {"method": "r²SCAN", "program": "dft", "energy_above_hull_meV_per_atom": 0, "magnetic_order": "none"}, "notes_on_the_results": {"notes": ["Without the coupling, neither edge is a threefold level that lies clear of the other bands, so no split-off energy is given."]}, "run_times": {"this_property": ["r²SCAN+SOC single point with band energies (50 atoms, 15 k-points, with a search for the band edges over many further k-points): 84 s on 16 vCPUs (AMD EPYC)."]}}